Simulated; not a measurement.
{"material": "amorphous Ge₃₉As₂₆Te₃₅", "family": "selector and phase-change alloys", "design": {"base": "Ge", "second": "Te", "second_percent": 35, "third": "As", "third_percent": 26, "fourth": null, "fourth_percent": 0}, "nominal_atomic_percent": {"As": 26.0, "Ge": 39.0, "Te": 35.0}, "method": "One cell of this glass, which learned potentials quenched from the melt and DFT then relaxed. One cell's values scatter about the glass's. The melts were cooled under a load, which was chosen to bring six trial glasses near their measured densities. So fast a quench leaves more disorder than a real glass has, and the composition may really crystallise or unmix. VASP then calculated the cells in r²SCAN+rVV10 at one k-point, without spin. A cell counts as relaxed if no force is over 0.15 eV/Å. A learned potential proposes how the ions follow a strain or a field, and directions in which it slides are pinned. That can leave one cell's modulus a fifth too high. The moduli are Voigt's averages, an upper bound. Neighbours are counted within 0.4 Å of the sum of their covalent radii but not across four-membered rings, and their means are over the atoms. The mean bond length averages each kind of bond's median. The formation energy is from the elements' crystals and molecules, whose runs had their own cutoff and k-meshes, with no correction. The electrons' responses are plain r²SCAN's. The spectrum is of independent electrons on a finer mesh, with the empty bands raised by HSE06's shift. Tauc's line is fitted where α is 100,000 to 400,000 per cm. The index is at 1550 nm, from that spectrum alone. The index leaves out the defects' absorption, below the Tauc gap or under 0.25 eV in r²SCAN. A nearly gapless cell's index can be a fifth from the others'.", "check_against_measurements": {"summary": "Against measurements on chalcogenide films and glasses, this method's mean error, and its root-mean-square error in a change, were: density 3% low and 4% (32 cases, and 1 with no value); Young's modulus 14% low and 20% (32 cases); index 7% high and 11% (18 cases); dielectric constant κ 4% high and 24% (8 cases, and 2 with no value); Tauc gap 22% low and 29% (27 cases). Over amorphous materials of all sorts, they were 1% high and 2% for 50 bond lengths, and 1% high and 13% for 53 coordination numbers. Between like materials the Tauc gap did no better than predicting no change. There were too few cases to judge dielectric constant κ. No formation energy or thermal conductivity was compared.", "properties": {"density": {"bar": "met", "least_change_taken_as_resolved": "10%"}, "Young's modulus": {"bar": "missed, with an error in a change of 20%, against a bar of 13% and 44% for predicting no change", "least_change_taken_as_resolved": "22%"}, "refractive index": {"bar": "missed, with an error in a change of 11%, against a bar of 3.5% and 22% for predicting no change", "least_change_taken_as_resolved": "13%"}, "mean bond length": {"bar": "missed, with an error in a change of 2.7% among films, against a bar of 2% and 22% for predicting no change", "least_change_taken_as_resolved": "4%"}, "mean coordination number": {"bar": "missed, with an error in a change of 13% (15% among films), against a bar of 10% and 69% for predicting no change", "least_change_taken_as_resolved": "17%"}}, "failed": {"Tauc gap, between like materials": "an error in a change of 29%, against a bar of 9% and 24% for predicting no change"}}, "atoms_in_the_cell": {"As": 26, "Ge": 39, "Te": 35}, "density_g_per_cm3": 5.36, "youngs_modulus_gpa": 34.858, "mean_coordination": 3.12, "mean_bond_length_angstrom": 2.613, "formation_energy_ev_per_atom": 0.074, "refractive_index": 4.963, "bulk_modulus_gpa": 23.328, "shear_modulus_gpa": 13.932, "hse06_gap_between_levels_at_gamma_ev": 0.542, "failures": ["It gave no response to a field. Its gap in r²SCAN is under 0.25 eV, which is too narrow for a finite field."], "structure_from_the_learned_potential": {"cubic_cell_side_angstrom": 14.227, "positions_angstrom": {"As": [[9.183, 1.916, 13.43], [9.305, 7.509, 3.235], [9.357, 3.94, 4.665], [14.133, 2.682, 11.761], [5.175, 2.841, 8.575], [10.611, 3.614, 2.55], [1.194, 9.841, 1.979], [6.603, 9.967, 3.635], [3.579, 2.165, 12.672], [5.647, 6.508, 4.521], [10.858, 6.024, 1.906], [8.63, 3.643, 9.728], [5.381, 1.205, 11.161], [12.496, 11.402, 0.876], [5.452, 8.139, 2.529], [5.251, 2.658, 0.201], [0.785, 10.695, 12.096], [5.136, 5.089, 0.615], [3.306, 4.494, 11.93], [7.384, 13.898, 9.278], [8.549, 12.828, 7.376], [2.304, 13.424, 14.14], [8.535, 2.747, 1.46], [10.652, 4.749, 10.639], [10.828, 13.042, 0.184], [7.205, 4.761, 11.471]], "Ge": [[5.298, 10.436, 9.418], [5.436, 11.587, 2.232], [8.657, 10.645, 11.624], [5.26, 10.655, 5.798], [0.393, 13.908, 1.491], [10.404, 13.849, 2.53], [10.942, 7.311, 5.085], [6.778, 11.979, 10.601], [2.185, 8.256, 8.971], [7.813, 1.927, 5.383], [1.094, 12.037, 3.144], [10.888, 9.773, 1.855], [0.936, 7.195, 6.757], [11.169, 4.965, 6.185], [8.255, 0.806, 3.067], [7.829, 5.668, 3.717], [12.174, 2.855, 10.252], [7.437, 4.973, 1.373], [11.774, 12.943, 5.645], [9.581, 7.914, 13.07], [0.619, 13.147, 12.376], [5.818, 4.788, 6.919], [1.562, 3.928, 10.322], [5.197, 14.14, 7.859], [9.3, 5.816, 0.045], [3.924, 0.914, 1.965], [5.084, 4.63, 10.268], [1.788, 2.885, 4.759], [0.222, 6.354, 4.511], [13.627, 9.412, 6.386], [11.852, 8.479, 9.408], [2.156, 10.97, 0.005], [4.486, 4.939, 3.014], [10.415, 4.055, 12.956], [12.673, 10.386, 12.879], [12.945, 14.075, 8.723], [6.918, 2.583, 12.57], [2.741, 3.041, 8.181], [3.045, 8.541, 3.061]], "Te": [[6.89, 13.597, 1.32], [8.403, 5.375, 7.782], [8.633, 10.089, 0.046], [2.653, 5.013, 6.451], [5.248, 13.062, 12.383], [4.938, 6.674, 8.713], [3.59, 11.94, 8.195], [9.847, 0.812, 6.784], [0.147, 11.893, 5.627], [12.218, 7.847, 13.002], [4.657, 2.569, 4.098], [2.873, 8.952, 5.593], [3.883, 9.006, 11.086], [12.873, 4.207, 13.769], [13.12, 2.443, 7.911], [10.015, 11.556, 3.802], [11.099, 11.339, 10.93], [4.714, 10.267, 14.221], [1.058, 0.226, 10.194], [12.921, 8.356, 3.609], [14.158, 10.035, 9.05], [6.871, 9.411, 7.577], [3.582, 12.821, 3.77], [10.904, 9.345, 6.863], [13.22, 4.105, 4.401], [8.42, 8.184, 10.749], [6.59, 13.172, 5.623], [12.486, 0.548, 3.778], [1.411, 2.071, 1.978], [2.037, 0.965, 6.726], [13.001, 6.059, 8.314], [2.044, 6.067, 2.532], [0.681, 6.443, 10.417], [12.819, 0.353, 13.636], [11.102, 0.546, 10.675]]}}, "structure_relaxed_by_dft": {"cubic_cell_side_angstrom": 14.202, "positions_angstrom": {"As": [[9.175, 1.862, 13.438], [9.26, 7.514, 3.049], [9.316, 3.912, 4.834], [0.062, 2.527, 11.663], [5.347, 2.901, 8.708], [10.551, 3.579, 2.635], [1.231, 9.93, 1.97], [6.629, 10.015, 3.678], [3.611, 2.266, 12.652], [5.689, 6.522, 4.617], [10.883, 5.965, 1.89], [8.69, 3.714, 9.68], [5.357, 1.242, 11.15], [12.458, 11.451, 0.876], [5.49, 8.178, 2.592], [5.306, 2.694, 0.223], [0.883, 10.613, 12.086], [5.142, 5.112, 0.684], [3.407, 4.597, 11.947], [7.446, 13.831, 9.422], [8.407, 12.789, 7.459], [2.204, 13.469, 14.077], [8.504, 2.706, 1.473], [10.779, 4.713, 10.608], [10.738, 13.004, 0.124], [7.347, 4.878, 11.482]], "Ge": [[5.318, 10.341, 9.535], [5.403, 11.571, 2.219], [8.693, 10.642, 11.642], [5.23, 10.627, 5.827], [0.248, 13.955, 1.457], [10.363, 13.871, 2.459], [10.909, 7.553, 4.872], [6.723, 11.963, 10.745], [2.094, 8.026, 9.068], [7.621, 1.722, 5.354], [1.083, 12.123, 3.112], [10.84, 9.858, 1.905], [0.903, 7.022, 6.793], [11.349, 5.247, 5.689], [8.18, 0.752, 3.026], [7.854, 5.654, 3.77], [12.286, 2.777, 10.154], [7.446, 4.94, 1.417], [11.665, 13.009, 5.638], [9.596, 7.833, 13.071], [0.491, 13.065, 12.356], [5.845, 4.729, 6.877], [1.649, 4.011, 10.366], [5.057, 14.024, 8.095], [9.308, 5.714, 0.025], [3.829, 0.931, 1.887], [5.204, 4.761, 10.273], [1.727, 2.459, 4.859], [0.307, 6.444, 4.378], [13.643, 9.426, 6.319], [11.774, 8.339, 9.267], [2.204, 11.025, 0.002], [4.44, 4.991, 3.086], [10.442, 3.958, 12.912], [12.725, 10.32, 12.894], [12.847, 13.951, 8.638], [6.947, 2.65, 12.527], [2.9, 3.094, 8.32], [3.105, 8.666, 3.098]], "Te": [[6.844, 13.553, 1.2], [8.367, 5.494, 7.779], [8.645, 9.985, 0.071], [2.513, 4.769, 6.324], [5.126, 13.07, 12.464], [4.766, 6.635, 8.522], [3.522, 11.819, 8.424], [9.678, 0.863, 6.877], [0.117, 11.967, 5.568], [12.242, 7.77, 13.12], [4.487, 2.54, 4.072], [2.874, 8.975, 5.652], [3.892, 8.776, 11.127], [12.902, 4.052, 13.739], [13.099, 2.349, 7.741], [9.897, 11.63, 3.803], [11.193, 11.209, 10.877], [4.708, 10.187, 14.133], [1.004, 0.115, 10.16], [12.945, 8.451, 3.457], [14.101, 9.852, 9.006], [6.957, 9.523, 7.622], [3.544, 12.873, 3.773], [10.885, 9.426, 6.792], [13.244, 4.2, 4.088], [8.425, 8.151, 10.761], [6.375, 13.33, 5.713], [12.447, 0.607, 3.735], [1.368, 2.165, 1.822], [2.479, 0.813, 7.079], [12.694, 5.877, 7.886], [2.082, 6.206, 2.389], [0.52, 6.369, 10.519], [12.661, 0.455, 13.531], [11.055, 0.514, 10.606]]}}, "run_times": ["melt and quench on a learned NEP in LAMMPS, and an anneal on PET-MAD-S 1.6, 6 runs (100 atoms): 882 to 932 s each on 4 vCPUs (AMD EPYC).", "r²SCAN+rVV10 relaxation in VASP, 6 runs (100 atoms): 569 to 894 s each on 16 vCPUs (AMD EPYC, Intel Xeon).", "r²SCAN response to a field in VASP, 3 runs (100 atoms): 2,244 to 3,474 s each on 16 vCPUs (AMD EPYC).", "r²SCAN+rVV10 force constants in VASP, 3 runs (100 atoms): 507 to 655 s each on 16 vCPUs (AMD EPYC).", "r²SCAN+rVV10 elastic constants in VASP, 6 runs (100 atoms): 757 to 1,023 s each on 16 vCPUs (AMD EPYC, Intel Xeon).", "HSE06 levels in VASP, 4 runs (100 atoms): 235 to 334 s each on 16 vCPUs (AMD EPYC, Intel Xeon).", "r²SCAN optical spectrum in VASP, 4 runs (100 atoms): 407 to 571 s each on 16 vCPUs (AMD EPYC, Intel Xeon).", "r²SCAN response to a field in VASP, with no result: 88 s on 16 vCPUs (Intel Xeon)."]}